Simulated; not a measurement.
{"formula": "PdInGa", "space_group": "Pnma", "property": "optical response and colour of a metal", "method": {"name": "r²SCAN", "program": "dft", "known_error": "In our tests on 21 metals, its reflectance near 633 nm missed the measured one by 4 percentage points in the median, but by 19 to 28 in copper, TiN and AuAl₂, and in an earlier test by 38 in VN."}, "notes": ["The spectrum is that of independent particles, without local fields or spin–orbit coupling. The free electrons' damping isn't calculated, but taken as 0.1 eV. The transitions between bands are smeared by 0.1 eV, and their lifetimes, which would smooth peaks and dips, are left out.", "A reflectance is a flat surface's at normal incidence, and the colour is that of its mirror reflection in daylight. They and ε are means over polarisations. The film is free-standing and has that mean ε, and the sunlight is AM1.5G. The sphere is far smaller than the wavelength, and a value for a range is a mean over photon energy.", "The lowest plasmon is taken as the first energy at which ε₁ rises through zero with an ε₂ under 2, or under 5 if that zero is sharp. The strongest peak of energy loss can lie far higher. Over 8 eV ε₁ often grazes zero, so the plasmon can be many eV wide, and another zero could have counted. Its energy hasn't been tested against measurement."], "values": {"unscreened_plasma_energy_of_free_electrons_eV": 5.6, "least_unscreened_plasma_energy_over_polarisations_eV": 4.55, "polarisation_of_plasmon_and_onset": "along b", "lowest_plasmon_eV": 13.22, "interband_onset_eV": null, "reflectance_percent": {"450 nm": 64, "550 nm": 64, "633 nm": 66, "650 nm": 67}, "permittivity_at_633_nm": {"ε1": -11, "ε2": 17}, "interband_ε2": {"0.5 eV": 132, "0.75 eV": 78, "1 eV": 45, "1.25 eV": 30, "1.5 eV": 21, "2 eV": 16, "3 eV": 12, "5 eV": 7.0}, "plasmonic_quality_−ε1/ε2_at_633_nm": 0.64, "colour_CIELAB": {"L*": 84, "a*": 2, "b*": 0, "C*": 2}, "sunlight_absorbed_by_an_opaque_piece_percent": 28, "daylight_through_a_10_nm_film_percent": 24, "width_of_hyperbolic_range_eV": 0.0, "absorption_of_a_small_sphere_in_water_um2_per_um3": {"400 to 700 nm": 14, "700 to 1350 nm": 3.5}, "mean_interband_ε2_from_800_to_2500_nm": 56}, "structure": {"cell": {"a": 6.455, "b": 3.895, "c": 8.509}, "sites": [["Pd", "4c", 0.2341, 0.25, 0.1538], ["In", "4c", 0.4497, 0.25, 0.8446], ["Ga", "4c", 0.3584, 0.25, 0.4541]], "relaxed_in": "r²SCAN", "starting_structure": "a calculated one from the Alexandria database"}, "ground_state": {"method": "r²SCAN", "program": "dft", "energy_above_hull_meV_per_atom": 49, "magnetic_order": "none"}, "notes_on_the_results": {"notes": ["The free electrons' plasma energy is 5.60 eV (5.9 along a, 6.2 along b and 4.5 along c). The plasmon is given for light polarised along b, where the crystal conducts best. With the transitions between bands, the lowest plasmon lies at 13.22 eV, where that polarisation's ε₁ rises through zero and ε₂, with the free electrons' part, is 0.83.", "For light polarised along b, the ε₂ of the transitions between bands is already over 1 at 0.3 eV, the lowest energy that is looked at, so no onset is given. A clear window, in which it stays under 1 just above the plasmon, is looked for only where the plasmon lies under 5 eV.", "At 633 nm, by axis, ε is −21 + 15i along a, −12 + 16i along b and 0.38 + 19i along c. Depending on the polarisation, it reflects 79% along a, 68% along b and 52% along c, a contrast of 26 points by the unrounded values.", "The absorption of a small sphere of it in water has no strong, clear peak between 0.5 and 5 eV, but rises to 76 μm² per μm³ by 5 eV. The sphere's plasmon needs ε₁ near −3.5 and a small ε₂.", "From 1.94 eV to 2.56 eV, ε₁ is negative for one polarisation and positive for another. But to count as hyperbolic it has to be larger in size than ε₂ in both, and no such range is 0.05 eV wide. Within that stretch it comes nearest at 2.15 eV, where ε is −17 + 14i along a, −9.6 + 16i along b and 1.9 + 20i along c."]}, "run_times": {"this_property": ["r²SCAN single point with independent-particle optics (12 atoms, 280 k-points, 140-point k-mesh for the optics, 174 bands, k·p interpolation between the k-points): 2.1 min on 4 vCPUs (Intel Xeon)."]}}